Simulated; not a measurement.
{"formula": "Y6RuO12", "space_group": "R-3", "property": "electronic permittivity and Born charges", "method": {"name": "HSE06 perturbation theory, with the ions held, on the structure from r²SCAN, in its magnetic order and averaged over that order's domains", "program": "dft", "known_error": "In our tests of HSE06 on 15 magnetic insulators, beside four in which it gave no value or didn't finish, the electronic permittivity was typically 6% from the measured one, and no crystal's mean error was much over 10%, except in two compounds of Eu, whose values were 20 and 51% too high, but no tested crystal had a moment on a 4d or 5d metal."}, "notes": ["The structure's stability wasn't tested in HSE06.", "The remaining notes are on the crystal's structure and ground state.", "r²SCAN can choose the wrong magnetic order, or give one to a crystal that really has none."], "caution": "Some of these results are doubtful; see the notes after them.", "structure": {"cell": {"a": 9.736, "c": 9.324}, "sites": [["Y", "18f", 0.0433, 0.2555, 0.6446], ["Ru", "3a", 0, 0, 0], ["O", "18f", 0.0328, 0.2241, 0.401], ["O", "18f", 0.0406, 0.1848, 0.889]], "relaxed_in": "r²SCAN", "starting_structure": "a calculated one from the Alexandria database"}, "values": {"electronic_permittivity": null, "refractive_index": null, "principal_refractive_indices": null, "birefringence": null, "reflectance_below_the_gap": null, "electronic_polarisability_Å3_per_formula_unit": null, "electronic_permittivity_tensor": null, "born_charges_e": null}, "ground_state": {"method": "r²SCAN", "program": "dft", "energy_above_hull_meV_per_atom": 14, "magnetic_order": "ferromagnetic", "kind_of_order_is_decided_in_this_method": false}, "notes_on_the_results": {"notes": ["The numbers that follow are only as calculated, and are too unsure to count as results. The response to a field didn't converge with the k-points of our usual mesh, and a run on a finer one gave no result.", "Electronic permittivity ε∞, with the ions held: 5.01 in the plane of a and b and 4.69 along c, with a mean of 4.91. Well below the gap and above the vibrations, the mean gives a refractive index of 2.215, and the birefringence is 0.072, with the lower index for a field along c.", "Born charges in e, as means over directions: Y +3.98 (principal values +3.55, +3.86 and +4.53), Ru +7.39 (principal values +6.29, +7.94 and +7.94), O1 −2.64 (principal values −2.98, −2.52 and −2.43), O2 −2.57 (principal values −4.48, −1.69 and −1.53).", "Where the gap without exact exchange is narrow or closed, as it is here, HSE06's electronic permittivity can be far off.", "The remaining notes are on the crystal's structure and ground state.", "The magnetic order is undecided, since the lowest states are too close to rank with confidence.", "A distortion to a lower symmetry strains the crystal by up to 0.7% and shifts atoms by up to 0.04 Å, which is averaged out in the structure that is given.", "Without a U, the gap in r²SCAN of a compound with moments on an open d shell can be several times too narrow.", "The ground state leaves out spin–orbit coupling, which is strong on Ru, and can change or remove the moments, and with them the order and any gap."]}, "run_times": {"this_property": ["HSE06 single point (19 atoms, 36 k-points, spin-polarised): 9.9 min on 16 vCPUs (Intel Xeon).", "HSE06 DFPT permittivity and Born charges with their ground state (19 atoms, 36 k-points, spin-polarised): 37 min on 32 vCPUs (Intel Xeon).", "PBEsol+U single point, 12 runs (19 atoms, spin-polarised): from 15 s (3×3×3 k-mesh, light settings) to 48 s (48 k-points) on 4 vCPUs, summing to 6.0 min.", "PBEsol+U single point (19 atoms, 392 k-points, spin-polarised): 79 s on 16 vCPUs (AMD EPYC).", "PBEsol+U search for the lowest filling of the orbitals, 2 runs (19 atoms, 18 k-points, spin-polarised, light settings): 17 s to 1.8 min each on 4 vCPUs (AMD EPYC).", "PBEsol+U single point with band energies, 2 runs (19 atoms, 392 k-points, spin-polarised): 53 s (bands at 60 k-points) and 1.9 min (bands at 507 k-points) on 16 vCPUs (AMD EPYC).", "HSE06 DFPT permittivity and Born charges with their ground state, unfinished (19 atoms, 144 k-points, spin-polarised): 20 h on 32 vCPUs (AMD EPYC).", "Together these used 664 vCPU-hours."]}}